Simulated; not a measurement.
{"fragment": "Mo(HCl)N", "formula": "MoHNCl", "face": "β-Mo₂N(001)", "about": "Part of a network of reactions for the thermal atomic layer deposition of Mo2N on itself. The slab was cut from the crystal at rev-vdW-DF2's lattice (a = 4.244, c = 7.987 Å), and is 10.3 Å thick, with its lowest 67% of atoms held and Mo and N outermost. In rev-vdW-DF2 it had the lowest surface energy of 12 endings with the film's own formula, of 8 low-index faces that aren't polar, each in its smallest cell. In rev-vdW-DF2's tests of this slab with Cl, CO and an adatom, a finer k-mesh than the energies' moved an energy of adsorption by up to 0.03 eV (1.3%), a wider cell (where the site was the same) by 0.01 eV (0.4%), and more held layers by 0.01 eV (0.6%), where the percentages are of those energies' mean size. In rev-vdW-DF2 3.5% of the bulk crystal's phonon modes are imaginary, down to 125i cm⁻¹, so it may distort, though this slab didn't. By that functional's static energies this ending would take up more N wherever the film is stable, so a lone fragment here binds to a face that would probably be partly covered. Vibrations are taken on a rigid slab, so by the reduced mass the stretch of a bond to one of its N, other than H's, can be a quarter or more too low. The film is taken to be this form of the crystal, though it may grow in another, or be amorphous.", "method": "Plane-wave PAW DFT. rev-vdW-DF2 made the structures and vibrations, from starts that learned potentials proposed, and r²SCAN+rVV10, optB88-vdW and RPBE are single points on those structures. optB88-vdW is close kin to rev-vdW-DF2, so their agreement shows little, and RPBE has no dispersion, so it binds large fragments too weakly. A star marks what is adsorbed. Each fragment is alone in its cell on a clean face, where a film that grows is crowded and rough. Energies are electronic, with no zero-point energy unless they say so. The slab is Mo72N36, with its lowest 72 atoms held, in a cell of 1.08 nm² by 27.5 Å, with a dipole correction. Its k-mesh is 2×2 shifted for structures and 3×3 shifted for energies, which are extrapolated from a Gaussian smearing of 0.2 eV. Each energy had a search for lower electronic states. rev-vdW-DF2's also tested for a magnet, and the other methods have spin only where it found one. Free molecules and solids were relaxed in rev-vdW-DF2 too, in cells and meshes of their own, and each method has one cutoff for them and the slab. Atoms count as bonded within 1.22 times the sum of their covalent radii plus 0.1 Å, and hollows of different stacking aren't told apart. Wavenumbers are with the slab held still, so by the reduced mass the stretch of a bond to one of its atoms is too low, by up to about half where that atom is much the lighter.", "search": "The learned potential PET-MAD relaxed 112 starts, which were made by docking it at random sites. It then tried 64 changes to the lowest. Another learned potential relaxed 144 more starts. DFT relaxed 5 of the proposed structures.", "known_errors": ["Against 9 binding energies of H, O and small molecules on Ru, Rh and Ir, derived from measurements, the mean absolute error was 0.33 eV (29% of the mean size) in rev-vdW-DF2, 0.49 (43%) in r²SCAN+rVV10, 0.33 (29%) in optB88-vdW and 0.29 (25%) in RPBE. In rev-vdW-DF2, all of them were too strong. RPBE's error is mostly that of NH₃ and two alkanes, which it binds too weakly or not at all. In rev-vdW-DF2, 7 differences between them of over 0.2 eV (0.61 on average) were 25% off, and 100% had the right sign. So rev-vdW-DF2 missed our pass mark (0.2 eV and 25%, with differences under 50% off and 85% right in sign). Trends between faces are barely tested. No measured case had a halogen, a precursor or a large ligand, or was on Mo or a compound.", "In all 26 whole reactions that were checked against tabulated enthalpies (of metal halides, carbonyls and RuO₄), all four methods put the way from the gaseous precursor to the film too far uphill, by a mean 1.6 to 1.9 eV a molecule (47% to 57% of the mean size). Their spread doesn't show this error, and how it's shared among the steps is unknown.", "A random 75 early fragments were searched again, about three times as hard and from another seed. In rev-vdW-DF2 that found a state over 0.1 eV lower (3% of a mean formation energy) in 6 of them, by at most 0.8 eV. The larger ones among them had had about 50 to 65 starts on PET-MAD, where later ones have 112."], "first_starts_that_became_something_else_on_PET-MAD": {"MoNCl* + H*": 70, "MoHNCl*": 19, "Mo(NH)Cl*": 7, "Mo(NH)* + Cl*": 1, "others": 1}, "formation_energy_eV": {"reaction": "Mo(solid) + HCl(g) + NH3(g) → Mo(HCl)N* + 1.5 H2(g)", "rev-vdW-DF2": 0.62, "r²SCAN+rVV10": 0.66, "optB88-vdW": 0.49, "RPBE": 1.45, "range": "0.96 eV, 119% of their mean size (0.17 eV without RPBE)", "signs": "agree"}, "in_rev-vdW-DF2": {"bonded": "Mo to 4 Mo and 1 N; N to 2 Mo", "bonds_to_the_slab_Å": {"Mo1–Mo(s)": [2.43, 2.5, 3.02, 3.09], "Mo1–N(s)": [2.65], "N4–Mo(s)": [2.1, 2.11]}, "own_bonds_Å": {"Mo1–Cl2": 2.52, "Cl2–H3": 1.31, "Mo1–N4": 1.83}, "bader_charge_e": -0.45, "bader_charges_e": {"Mo1": 0.74, "Cl2": -0.29, "H3": 0.27, "N4": -1.17}, "work_function_eV": {"clean": 4.15, "with_it": 3.51}, "d_band_centre_of_the_bonded_atoms_when_clean_eV": -0.3, "largest_move_of_a_slab_atom_Å": 0.21, "wavenumbers_cm-1": "33 45 117 161 174 210 234 325 434 470 736 2528", "poses_and_their_eV_above_it_on_the_structures_mesh": [["Mo to 4 Mo and 1 N; N to 2 Mo", 0.0], ["Mo to 4 Mo; N to 1 Mo", 0.2]], "structure_Å": "Mo1 0.00 0.00 1.40; Cl2 -0.55 -1.37 3.44; H3 0.52 -1.32 4.21; N4 0.03 1.82 1.34; Mo(s) -1.55 -0.73 -0.32; Mo(s) 1.42 2.23 -0.20; N(s) 0.03 -2.21 -0.06; Mo(s) -1.36 2.18 -0.19; Mo(s) 1.75 -0.74 -0.23"}, "doubts": ["Some of these results are doubtful; see the notes after them."], "notes_on_the_results": {"doubts": ["In DFT 2 of its 5 starts didn't stay whole, and the lowest of those became MoNCl* + H*, so this minimum may be a high and short-lived one, whose energy is no guide to how strongly the face binds it."]}, "run_times": ["a search for a fragment's poses with the learned potential PET-MAD (112 atoms): 787 s on 16 vCPUs (AMD EPYC).", "relaxations with a learned potential, and not DFT (112 atoms): 21 s on one shared H100.", "rev-vdW-DF2 relaxation of a slab, 6 runs (108 to 112 atoms): 56 to 913 s each on 16 vCPUs (AMD EPYC, Intel Xeon).", "rev-vdW-DF2 single point on a slab, with a search for lower electronic states, 3 runs (108 to 112 atoms): 31 to 1,487 s each on 16 vCPUs (AMD EPYC, Intel Xeon).", "r²SCAN+rVV10 single point on a slab, with a search for lower electronic states, 2 runs (108 to 112 atoms): 218 to 227 s each on 16 vCPUs (AMD EPYC).", "optB88-vdW single point on a slab, with a search for lower electronic states, 2 runs (108 to 112 atoms): 95 to 249 s each on 16 vCPUs (Intel Xeon).", "RPBE single point on a slab, with a search for lower electronic states, 2 runs (108 to 112 atoms): 122 to 170 s each on 16 vCPUs (Intel Xeon).", "rev-vdW-DF2 force constants of an adsorbate by finite differences in the DFT code (112 atoms): 539 s on 16 vCPUs (AMD EPYC)."]}